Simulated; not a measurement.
{"formula": "Pd4Pt2B", "space_group": "Fddd", "property": "optical response and colour of a metal", "method": {"name": "r²SCAN", "program": "dft", "known_error": "In our tests on 21 metals, its reflectance near 633 nm missed the measured one by 4 percentage points in the median, but by 19 to 28 in copper, TiN and AuAl₂, and in an earlier test by 38 in VN."}, "notes": ["The spectrum is that of independent particles, without local fields or spin–orbit coupling. The free electrons' damping isn't calculated, but taken as 0.1 eV. The transitions between bands are smeared by 0.1 eV, and their lifetimes, which would smooth peaks and dips, are left out.", "A reflectance is a flat surface's at normal incidence, and the colour is that of its mirror reflection in daylight. They and ε are means over polarisations. The film is free-standing and has that mean ε, and the sunlight is AM1.5G. The sphere is far smaller than the wavelength, and a value for a range is a mean over photon energy.", "The lowest plasmon is taken as the first energy at which ε₁ rises through zero with an ε₂ under 2, or under 5 if that zero is sharp. The strongest peak of energy loss can lie far higher. Over 8 eV ε₁ often grazes zero, so the plasmon can be many eV wide, and another zero could have counted. Its energy hasn't been tested against measurement."], "structure": {"origin_choice": 2, "cell": {"a": 5.764, "b": 7.993, "c": 17.169}, "sites": [["Pd", "32h", 0.1173, 0.3745, 0.9602], ["Pt", "16f", 0.125, 0.3797, 0.125], ["B", "8a", 0.125, 0.125, 0.125]], "relaxed_in": "r²SCAN", "starting_structure": "a calculated one, made by putting other elements into a structure from the Materials Project or the Crystallography Open Database and relaxing it with the learned potential PET-OMat"}, "values": {"unscreened_plasma_energy_of_free_electrons_eV": 5.29, "least_unscreened_plasma_energy_over_polarisations_eV": 5.2, "polarisation_of_plasmon_and_onset": "none, as they are those of the mean ε", "lowest_plasmon_eV": 23.81, "interband_onset_eV": null, "reflectance_percent": {"450 nm": 58, "550 nm": 63, "633 nm": 66, "650 nm": 67}, "permittivity_at_633_nm": {"ε1": -11, "ε2": 18}, "interband_ε2": {"0.5 eV": 75, "0.75 eV": 54, "1 eV": 41, "1.25 eV": 31, "1.5 eV": 26, "2 eV": 17, "3 eV": 9.2, "5 eV": 5.8}, "plasmonic_quality_−ε1/ε2_at_633_nm": 0.59, "colour_CIELAB": {"L*": 83, "a*": 0, "b*": 5, "C*": 5}, "sunlight_absorbed_by_an_opaque_piece_percent": 32, "daylight_through_a_10_nm_film_percent": 25, "width_of_hyperbolic_range_eV": 0.0, "absorption_of_a_small_sphere_in_water_um2_per_um3": {"400 to 700 nm": 20, "700 to 1350 nm": 4.0}, "mean_interband_ε2_from_800_to_2500_nm": 43}, "ground_state": {"method": "r²SCAN", "program": "dft", "energy_above_hull_meV_per_atom": 3, "magnetic_order": "none"}, "notes_on_the_results": {"notes": ["The free electrons' plasma energy is 5.29 eV (5.3 along a, 5.2 along b and 5.4 along c). The mean ε₁ first rises through zero at 5.24 eV, but with an ε₂ of 5.6 that is too damped to count as a plasmon. The lowest zero that is sharp, or has little loss, is the plasmon at 23.81 eV.", "The mean ε₂ of the transitions between bands is already over 1 at 0.3 eV, the lowest energy that is looked at, so no onset is given. A clear window, in which it stays under 1 just above the plasmon, is looked for only where the plasmon lies under 5 eV.", "The absorption of a small sphere of it in water has no strong, clear peak between 0.5 and 5 eV, but rises to 68 μm² per μm³ by 5 eV. The sphere's plasmon needs ε₁ near −3.5 and a small ε₂.", "From 4.91 eV to 6.23 eV, ε₁ is negative for one polarisation and positive for another, and that is the widest of several such stretches. But to count as hyperbolic it has to be larger in size than ε₂ in both, and no such range is 0.05 eV wide. Within that stretch it comes nearest at 5.32 eV, where ε is −0.54 + 5.4i along a, 0.54 + 5.4i along b and 0.36 + 5.9i along c."]}, "run_times": {"this_property": ["r²SCAN single point with independent-particle optics (14 atoms, 320 k-points, 80-point k-mesh for the optics, 236 bands, k·p interpolation between the k-points): 4.7 min on 4 vCPUs (AMD EPYC)."]}}